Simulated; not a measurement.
{"property": "capture of carriers at a defect's level", "host": "monoclinic HfO₂", "formula": "HfO2", "space_group": "P2_1/c", "defect": "Ru on a site of Hf", "symbol": "Ru_Hf", "level": "(+1/0)", "series": ["Capture at the levels of Ru_Hf in monoclinic HfO₂", "Capture at the (+1/0) level of Ru_Hf in monoclinic HfO₂, alone and with a neighbouring defect", "Capture at the (+1/0) level of defects on a site of Hf in monoclinic HfO₂", "Capture at the (+1/0) level of Ru on a cation's site, in several hosts"], "method": "Every value is calculated by DFT, and not measured, in our plane-wave PAW DFT code. Each is under its method's name: the screened hybrid HSE06; DD-r²SCAN, which is r²SCAN with a share of 1/ε∞ = 0.22 of unscreened exact exchange; the middle-range hybrid HISS; or plain r²SCAN, whose gap is too narrow. The cell has 144 sites, on r²SCAN's lattice, with one mean-value k-point and smooth cutoffs centred on 510 eV (HSE06 and HISS) and 540 eV (DD-r²SCAN and r²SCAN). Each charge's start came from a search of many sites, shapes and spins in r²SCAN and HSE06. HSE06 relaxed those starts. To find two states that a downhill path joins, one charge's structure is then given the other charge and relaxed. Each method relaxed both states at those spins, and followed each along the line through the minima, with closed shells kept unpolarised. Lower electronic states were searched for at both minima's structures, and not at the other points. The points take a looser SCF tolerance than the default, which moved a test's energy by under 0.2 meV. Where the carrier leaves its orbital on the defect, the difference of the two curves is extended as a straight line. Levels have Kumagai and Oba's correction (Phys. Rev. B 89, 195205), and count from that method's own band edges. The ions beyond the cell are added, as a second vibration that a point charge displaces, to the relaxation energies, Huang–Rhys factors, light, barriers and cross-sections. Cross-sections follow Alkauskas, Yan and Van de Walle (Phys. Rev. B 90, 075202), on each method's anharmonic curves. All take HSE06's electron–phonon coupling with the bands within 26 meV of the edge, uncorrected for the cell's charge, and a point charge's Sommerfeld factor at HSE06's harmonic mean mass. That analysis is by our own code. There is no spin–orbit coupling, dispersion term, vibrational entropy or narrowing of the gap by vibrations.", "lab_check": {"result": "This kind missed most of the marks that were set before it was compared with measurements. Only its levels passed. The figures are HSE06's, mostly for Si, Ge and GaN, and no gate oxide or silicon nitride was checked.", "levels": "Passed in HSE06 and DD-r²SCAN, and missed in the other two. 55 of 57 were found, and missed by 0.13 eV on average (10% of the gap), and by up to 0.67. DD-r²SCAN's missed by 0.13, HISS's by 0.18 and r²SCAN's by 0.28. Differences within a host missed by 0.14 eV, which is 90% of their mean size, though those over 0.2 eV had the right sign in 93% of pairs. The only three in oxides (Ga₂O₃ and ZnO) were all about 0.4 eV too shallow (34 to 71% of their depth). HSE06's gaps of GaN and AlN are 8% too narrow, and the other hybrids' 5 to 16% too wide. Oxides' gaps may be further off.", "relaxation_energies": "Missed. 20 were too large by 0.17 eV on average (53% of the measured mean), as an offset and not a factor, and the other hybrids' were larger still. In GaN about 0.07 eV of that comes from how the measured ones are defined. Changes within a host were good to 28%, and those over 0.1 eV had the right sign in 96% of pairs. Ten phonon energies were 37% too low, largely as they leave out the ions beyond the cell.", "light": "Missed. All 16 energies were too low, by 0.45 eV on average (17%; DD-r²SCAN's missed by 12% and HISS's by 11%) and by up to 1.3 in ZnO, though changes over 0.2 eV within a host all had the right sign. Ten widths in GaN were within 11% on average, but their order was unreliable.", "cross_sections": "Missed badly. 30 of 44 got a value. The 16 that release under three times their relaxation energy were off by a median factor of 10, and by up to 10⁵. The other 14 were off by a median factor of about 6,000, and by up to 10¹⁰ or more, nearly all too low, as were all 7 at attractive centres.", "barriers": "Missed. The cross-sections' own had a value for only 11, which missed by 0.02 eV on average, or as much as their size. Of the 16 classical barriers on the curves, 8 were under 0.1 eV, and the rest were 0.12 to 2.3 eV. So a high barrier or a small cross-section here doesn't show that the real capture is slow."}, "known_error": "A random sample, of 69 levels of 25 defects, was repeated in HSE06 in a cell about twice as large, at one k-point. In gaps over 2 eV the levels moved by 0.3% of the gap on average, the relaxation energies by 1.5% of their mean and the barriers by 5% of theirs. In narrower gaps those were 1.3%, 7% and 27%, the last mostly in a few cases. Cross-sections typically moved under twofold, but at worst by over 10⁵ (in Ge). By the later, fuller set of those repeats, about one in nine distances between the minima, and one in seven Huang–Rhys factors, moved by 10% or more. Searching 26 crossings in all coordinates changed their barriers by about 20% of their mean, and lowered 5 by over 0.1 eV. In a small cell, VASP's HSE06 repeated 172 sums of the two relaxation energies to 0.3% of their mean in the wider gaps, and to 0.5% in the narrower. In one more it ended in another electronic state, and was 55% higher. A barrier that rests on an extended curve is rough. Searching 47 defects again, with three times the random moves, found a state that was over 0.1 eV lower at 5 of their 154 stable charges (3%), all in oxides.", "definitions": "Q is the mass-weighted distance along the straight line from the higher charge's minimum (x = 0) to the lower's (x = 1). A charge's relaxation energy is its energy at the other's structure above its own minimum. Its phonon energy is from the cell's curvature along Q about that minimum, and its Huang–Rhys factor counts the phonons in its relaxation. A barrier on the curves is the least classical energy at which the two states meet, with the carrier at its band's edge. Tunnelling or a crossing off the line can make a real activation energy far lower, and a repulsive centre's field adds to it. Marcus's is (released − λ)²/4λ, for the mean relaxation energy λ, where the two are within twofold. A capture is inverted if it releases more than the final charge's relaxation energy. Light's energies are vertical ones, between the level and that band's edge. They're given where they lie in the gap and both charges keep the carrier on the defect, and don't show that it glows. A width is at half height, for a Gaussian. It takes one vibration along the line for all those in the cell, and so is narrower than they would give wherever soft and stiff ones both take part. A cross-section is for direct capture by many phonons alone, into one final structure, and is the coefficient over √(3kT/m), with the density-of-states mass. It leaves out capture through excited or hydrogen-like states, other vibrations, Auger capture and light, so a real one can be far larger. The carrier is taken to be in its band, though many oxides trap holes by themselves. A host's atom between the sites, with an empty site beside it, has sometimes just swung aside by about 1 Å, with its bonds whole. A small v is a vacancy.", "notes_with_values_in_HSE06_unless_they_name_another_method": ["In this host HSE06 traps a hole with no defect, about 0.11 eV from its band's edge. So a defect binds one only by as much as its level is deeper than that."], "band_gap_eV": {"HSE06": 5.72, "DD-r²SCAN": 6.58, "HISS": 6.58, "r²SCAN": 4.59}, "level_above_valence_band_eV": {"HSE06": 1.78, "DD-r²SCAN": 2.21, "HISS": 2.02, "r²SCAN": 1.36}, "distance_between_the_minima_u½Å": {"HSE06": 1.69, "DD-r²SCAN": 1.68, "HISS": 1.67, "r²SCAN": 1.54}, "longest_move_of_an_atom_Å": {"HSE06": 0.14, "DD-r²SCAN": 0.14, "HISS": 0.14, "r²SCAN": 0.13}, "part_of_each_relaxation_energy_from_ions_beyond_the_cell_eV": 0.28, "states": [{"charge": 1, "net_spin_μB": 3, "structure_in_HSE06": "One Ru lies on a 7-fold site of Hf, with 6 O at 1.86 to 2.06 Å.", "relaxation_energy_eV": {"HSE06": 0.78, "DD-r²SCAN": 0.81, "HISS": 0.86, "r²SCAN": 0.69}, "phonon_energy_meV": {"HSE06": 39, "DD-r²SCAN": 40, "HISS": 42, "r²SCAN": 39}, "Huang_Rhys_factor": {"HSE06": 16.0, "DD-r²SCAN": 17.0, "HISS": 17.0, "r²SCAN": 14.0}}, {"charge": 0, "net_spin_μB": 2, "structure_in_HSE06": "One Ru lies on a 7-fold site of Hf, with 6 O at 1.92 to 2.19 Å.", "relaxation_energy_eV": {"HSE06": 0.83, "DD-r²SCAN": 0.86, "HISS": 0.91, "r²SCAN": 0.74}, "phonon_energy_meV": {"HSE06": 40, "DD-r²SCAN": 41, "HISS": 43, "r²SCAN": 40}, "Huang_Rhys_factor": {"HSE06": 17.0, "DD-r²SCAN": 17.0, "HISS": 18.0, "r²SCAN": 15.0}}], "electron_capture": {"reaction": "Ru_Hf(+1) + e⁻ → Ru_Hf(0)", "centre": "attractive", "energy_released_eV": {"HSE06": 3.94, "DD-r²SCAN": 4.37, "HISS": 4.55, "r²SCAN": 3.22}, "barrier_rests_on_an_extended_curve_in": "HSE06, DD-r²SCAN, HISS and r²SCAN", "barrier_on_the_curves_eV": {"HSE06": "over 2.5", "DD-r²SCAN": "over 2.5", "HISS": "over 2.5"}, "Marcus's_barrier_eV": {"HSE06": "over 2.5", "DD-r²SCAN": "over 2.5", "HISS": "over 2.5", "r²SCAN": 2.2}, "emitted_light_eV": {"HSE06": 3.1, "DD-r²SCAN": 3.51, "HISS": 3.64, "r²SCAN": 2.48}, "its_width_at_0_K_eV": {"HSE06": 0.51, "DD-r²SCAN": 0.52, "HISS": 0.54, "r²SCAN": 0.49}, "absorbed_light_that_frees_the_carrier_eV": {"HSE06": 4.72, "DD-r²SCAN": 5.18, "HISS": 5.42, "r²SCAN": 3.91}, "doubts_on_the_cross_section": "In HSE06 the capture releases over three times its relaxation energy, where one vibration gives far too little, and other routes usually take over. An attractive centre often captures much faster through its hydrogen-like states.", "direct_multiphonon_cross_section_at_300_K_cm²": {"HSE06": "under 1e-24", "DD-r²SCAN": "under 1e-24", "HISS": "under 1e-24", "r²SCAN": "under 1e-24"}, "in_HSE06": {"coupling_eV_per_u½Å": 0.0095, "coupling_taken_at": "Ru_Hf(0)", "Sommerfeld_factor_at_300_K": 10.0}}, "hole_capture": {"reaction": "Ru_Hf(0) + h⁺ → Ru_Hf(+1)", "centre": "neutral", "energy_released_eV": {"HSE06": 1.78, "DD-r²SCAN": 2.21, "HISS": 2.02, "r²SCAN": 1.36}, "Marcus's_barrier_eV": {"HSE06": 0.3, "DD-r²SCAN": 0.56, "HISS": 0.36, "r²SCAN": 0.15}, "emitted_light_eV": {"HSE06": 1.0, "DD-r²SCAN": 1.4, "HISS": 1.16, "r²SCAN": 0.67}, "its_width_at_0_K_eV": {"HSE06": 0.48, "DD-r²SCAN": 0.49, "HISS": 0.51, "r²SCAN": 0.46}, "absorbed_light_that_frees_the_carrier_eV": {"HSE06": 2.62, "DD-r²SCAN": 3.07, "HISS": 2.93, "r²SCAN": 2.1}, "doubts_on_the_cross_section": "With the coupling at Ru_Hf(0) instead, HSE06 gives 2.2e-21 cm².", "direct_multiphonon_cross_section_at_300_K_cm²": {"HSE06": 2.2e-19, "DD-r²SCAN": 9e-22, "HISS": 4.9e-20, "r²SCAN": 6.2e-18}, "its_range_among_the_hybrids_in_decades": 2.4, "in_HSE06": {"coupling_eV_per_u½Å": 0.0047, "coupling_taken_at": "Ru_Hf(+1)", "Sommerfeld_factor_at_300_K": 1.0, "coefficient_at_300_K_cm³_per_s": 1.4e-12, "cross_section_cm²": {"150 K": 1.2e-19, "450 K": 5.3e-19}, "its_activation_energy_near_300_K_eV": 0.05}}, "agreement_between_methods": {"the_level_lies": {"in the gap's lower half": "HSE06, DD-r²SCAN, HISS and r²SCAN"}, "the_lower_barrier_on_the_curves_is": {"the hole's": "HSE06, DD-r²SCAN, HISS and r²SCAN"}, "the_electron's_capture_is": {"inverted": "HSE06, DD-r²SCAN, HISS and r²SCAN"}, "the_hole's_capture_is": {"inverted": "HSE06, DD-r²SCAN, HISS and r²SCAN"}, "range_of_λ_among_the_hybrids_as_percent_of_its_mean": 10}, "atoms_in_HSE06": {"orbital_that_takes_the_carrier": "By Löwdin's projections at x = 0.5 and one k-point, which can make like atoms differ, it has 71% on Ru1 (mostly d) and 6% on O1 (mostly p), and 1% on the half of the atoms that is furthest from the defect.", "bonds_and_near_distances_that_change_most_Å_from_+1_to_0": ["Hf4–O5 2.427 → 2.277", "O5–Ru1 2.052 → 2.187", "Hf3–O2 2.217 → 2.122", "Hf2–O1 2.136 → 2.068", "Hf1–O2 2.234 → 2.174", "O2–Ru1 1.913 → 1.973"], "columns": "atom | place at x = 0, in Å from the defect's middle | move to x = 1, in Å | moments at x = 0 and 1, in μB | Bader charges likewise", "nearest_atoms": ["Ru1 | 0.00 0.00 0.00 | -0.01 0.03 -0.01 | 2.11 1.55 | 2.23 1.96", "O1 | 1.56 -1.00 0.10 | 0.03 -0.02 0.00 | 0.20 0.10 | -1.12 -1.20", "O2 | 0.95 1.42 -0.87 | 0.04 0.08 -0.01 | 0.19 0.10 | -1.15 -1.22", "O3 | 0.65 0.71 1.67 | 0.01 0.04 0.01 | 0.09 0.04 | -1.17 -1.20", "O4 | -1.09 -1.41 1.01 | -0.02 -0.02 -0.01 | 0.04 0.02 | -1.29 -1.32", "O5 | -0.72 -1.19 -1.51 | -0.01 -0.11 -0.08 | 0.09 0.02 | -1.28 -1.33", "O6 | -1.57 1.14 0.69 | -0.05 0.03 0.05 | 0.08 0.04 | -1.29 -1.32", "O7 | -1.38 1.29 -2.01 | 0.02 -0.04 0.04 | 0.03 0.04 | -1.35 -1.36", "Hf1 | 0.27 2.22 -2.84 | 0.02 -0.01 0.03 | 0.01 0.01 | 2.77 2.77", "Hf2 | 2.82 -2.55 -0.67 | -0.02 0.02 0.01 | 0.01 0.01 | 2.78 2.77", "Hf3 | 2.77 2.65 -0.62 | -0.02 -0.01 0.00 | 0.01 0.01 | 2.78 2.77", "Hf4 | 0.35 -2.93 -2.82 | -0.02 0.02 0.01 | 0.00 0.00 | 2.77 2.77"]}, "curves_in_HSE06": {"columns": "x | Q in u½Å | the cell's energy in eV above its own minimum, of Ru_Hf(+1) | of Ru_Hf(0). Brackets mark a point that the curve leaves out, as one charge's electrons are changing their state there or before it, and a dash one that wasn't obtained.", "points": ["-2.10 | -3.54 | 2.620 | –", "-1.57 | -2.66 | 1.416 | (3.760)", "-1.05 | -1.78 | 0.614 | (2.370)", "-0.53 | -0.89 | 0.147 | 1.292", "0.00 | 0.00 | 0.000 | 0.548", "0.25 | 0.42 | 0.032 | 0.307", "0.50 | 0.84 | 0.127 | 0.136", "0.75 | 1.27 | 0.282 | 0.034", "1.00 | 1.69 | 0.497 | 0.000", "1.51 | 2.55 | 1.112 | 0.139", "2.05 | 3.47 | 2.044 | 0.603", "2.60 | 4.39 | 3.271 | 1.408", "3.16 | 5.34 | (4.294) | 2.614"]}, "host_crystal": {"primitive_cell_Å": ["5.1136 0.0000 -0.0068", "0.0000 5.1816 0.0000", "-0.8647 0.0000 5.2237"], "supercell_matrix": [[-1, 2, -1], [1, 2, 1], [2, -1, -1]], "nearest_image_Å": 12.4, "means_over_directions_in_r²SCAN": {"optical_permittivity": 4.55, "static_permittivity": 17.6, "mean_longitudinal_optical_phonon_meV": 83}, "masses_of_one_band_and_valley_in_HSE06": {"electron": {"density_of_states": 1.6, "harmonic_mean": 1.3}, "hole": {"density_of_states": 3.1, "harmonic_mean": 2.7}}}, "run_times": ["HSE06 relaxation and search for lower electronic states in our DFT code, 3 runs (144 atoms): 49 to 67 s each on one H200.", "HSE06 in our DFT code: both charges' relaxations, the points of both curves, and the searches for lower electronic states (144 atoms): 352 s on one H200.", "HSE06 relaxation of the perfect supercell, and band edges in the primitive cell, in our DFT code (144 atoms): 19 s on one H200.", "HSE06 electron–phonon couplings with the band edges in our DFT code (144 atoms): 250 s on one H200.", "DD-r²SCAN in our DFT code: both charges' relaxations, the points of both curves, and the searches for lower electronic states (144 atoms): 518 s on one H200.", "DD-r²SCAN relaxation of the perfect supercell, and band edges in the primitive cell, in our DFT code (144 atoms): 17 s on one H200.", "HISS in our DFT code: both charges' relaxations, the points of both curves, and the searches for lower electronic states (144 atoms): 484 s on one H200.", "HISS relaxation of the perfect supercell, and band edges in the primitive cell, in our DFT code (144 atoms): 49 s on one H200.", "r²SCAN in our DFT code: both charges' relaxations, the points of both curves, and the searches for lower electronic states (144 atoms): 1,309 s on 32 vCPUs (AMD EPYC).", "r²SCAN relaxation of the perfect supercell, and band edges in the primitive cell, in our DFT code (144 atoms): 20 s on 32 vCPUs (AMD EPYC)."]}